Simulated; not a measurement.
{"formula": "NaZnFe2(PO4)3", "space_group": "P2_12_12_1", "property": "a calculation that gave no result", "of": {"calculation": "magnetocrystalline anisotropy", "settings": {"functional": "r2SCAN", "self-consistent": false}}, "method": {"name": "magnetocrystalline anisotropy, for the crystal as relaxed in r²SCAN+U (U = 2.5 eV on Fe)", "program": "dft"}, "notes": ["The remaining notes are on the crystal's structure and ground state.", "In our tests on oxides, the gap in r²SCAN with a U missed measured ones by 0.5 eV on average, and was about as often too wide as too narrow.", "r²SCAN+U can choose the wrong magnetic order, or give one to a crystal that really has none."], "structure": {"cell": {"a": 5.113, "b": 12.178, "c": 15.008}, "sites": [["Na", "4a", 0.0451, 0.0221, 0.2107], ["Zn", "4a", 0.0722, 0.2923, 0.7422], ["Fe", "4a", 0.0079, 0.2872, 0.1385], ["Fe", "4a", 0.2414, 0.919, 0.008], ["P", "4a", 0.0134, 0.5429, 0.6594], ["P", "4a", 0.021, 0.364, 0.9231], ["P", "4a", 0.0971, 0.2614, 0.3661], ["O", "4a", 0.0106, 0.3107, 0.014], ["O", "4a", 0.0228, 0.0084, 0.939], ["O", "4a", 0.0365, 0.8693, 0.1045], ["O", "4a", 0.0372, 0.7208, 0.2209], ["O", "4a", 0.0442, 0.9471, 0.7789], ["O", "4a", 0.0415, 0.9867, 0.5718], ["O", "4a", 0.0508, 0.175, 0.4398], ["O", "4a", 0.1143, 0.7181, 0.8508], ["O", "4a", 0.1772, 0.1385, 0.8194], ["O", "4a", 0.1773, 0.8087, 0.6418], ["O", "4a", 0.203, 0.4182, 0.1748], ["O", "4a", 0.2124, 0.6484, 0.3765]], "relaxed_in": "r²SCAN+U (U = 2.5 eV on Fe)", "starting_structure": "a measured one from the Crystallography Open Database"}, "ground_state": {"method": "r²SCAN+U", "program": "dft", "energy_above_hull_meV_per_atom": 6, "magnetic_order": "ferrimagnetic"}, "notes_on_the_results": {"notes": ["The anisotropy is not settled, since the spins' response to spin–orbit coupling comes out unstable. An unstable response may be the method's fault, or the calculated collinear order may be no minimum."]}, "run_times": {"this_calculation": ["r²SCAN single point with force-theorem magnetic anisotropy, stopped by an error, 3 runs (76 atoms, 12 k-points, spin-polarised): 7.7 to 22 min each on 16 vCPUs, summing to 50 min."]}}